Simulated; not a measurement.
{"formula": "Lu2CCl2", "space_group": "R-3m", "property": "orbital make-up of the electronic states", "method": {"name": "r²SCAN+rVV10, with Löwdin's projections of the states", "program": "our DFT code", "known_error": "In our tests on 61 crystals, our DFT code and VASP agreed within 0.05 eV on a centre and 1 point on a share nine times in ten, but another choice of orbitals often changes a share by 10 to 60% of itself, and typically moves a centre by 0.1 eV, or by 0.3 for an early metal's d and 0.7 for a metal's p."}, "notes": ["Our DFT code projects the states on free atoms' orbitals, made orthogonal by Löwdin's method, and our own script averages over energy, so counts and shares are approximate.", "A shell's centre is the mean energy of the middle 80% of its filled states, over all its element's atoms, and its marks are the means around their 10% and 90% points. Its count includes its share of the bonds, so a formally empty shell has one too.", "Energies are from the valence-band top, and states are counted down to −12 eV, or −17 for Lu 5d, C 2p and Cl 3p. A shell may have gaps between its marks, so its centre is a mean and needn't be a level. Weight in a distant band can pull a mark far out, and the centre too.", "The shares of the highest filled and the lowest empty state are means over any states that are degenerate with them. Those within 0.3 eV can differ, since a flatter band nearby can outweigh that state.", "The rest of the states lies in shells that aren't named, such as most elements' outer s, or in no orbital, as between the atoms. Most metals' empty p shells aren't projected on, so their neighbours' counts and shares take in part of that weight.", "The d shell of Lu is wide enough to take in part of the neighbours' states, so its weight in the filled states can be too high.", "r²SCAN puts Lu's filled 4f levels too high, so their centre is too shallow, and their share of the highest filled states can be too high.", "These states are calculated without spin–orbit coupling, which would split Lu 4f.", "The remaining notes are on the crystal's structure and ground state.", "The gap in r²SCAN+rVV10 is typically 20 to 30% too narrow, by our tests."], "structure": {"cell": {"a": 3.577, "c": 27.098}, "sites": [["Lu", "6c", 0, 0, 0.3809], ["C", "3a", 0, 0, 0], ["Cl", "6c", 0, 0, 0.2223]], "relaxed_in": "r²SCAN+rVV10", "starting_structure": "a calculated one from the Materials Project"}, "values": {"filled_shells": {"Lu 5d": {"electrons_per_atom": 1.9, "centre_eV": null, "lower_mark_eV": null, "upper_mark_eV": -0.4}, "Lu 4f": {"electrons_per_atom": 14.0, "centre_eV": -3.45, "lower_mark_eV": -3.6, "upper_mark_eV": -3.3}, "C 2p": {"electrons_per_atom": 3.5, "centre_eV": -0.89, "lower_mark_eV": -2.5, "upper_mark_eV": -0.2}, "Cl 3p": {"electrons_per_atom": 5.3, "centre_eV": -4.11, "lower_mark_eV": -5.1, "upper_mark_eV": -2.8}}, "shares_within_0.3_eV_of_the_valence_band_top_percent": {"C 2p": 57, "Lu 5d": 32, "Cl 3p": 6, "Lu 4f": 3, "the rest": 2}, "shares_within_0.3_eV_of_the_conduction_band_bottom_percent": {"Lu 5d": 91, "Cl 3p": 5, "C 2p": 2, "the rest": 2}, "shares_of_the_highest_filled_state_percent": {"C 2p": 53, "Lu 5d": 29, "Cl 3p": 13, "Lu 4f": 4, "the rest": 1}, "shares_of_the_lowest_empty_state_percent": {"Lu 5d": 94, "Cl 3p": 4, "the rest": 2}}, "ground_state": {"method": "r²SCAN+rVV10", "program": "our DFT code", "energy_above_hull_meV_per_atom": 0, "magnetic_order": "none"}, "notes_on_the_results": {"notes": ["Part of Lu 5d lies far down, among the s bands, which pull its lower mark down to −11.6 eV, and can pull its centre too, which comes out at −3.32 eV, so neither is given as a value."]}, "run_times": {"this_property": ["Our DFT code, r²SCAN+rVV10 single point with density of states (5 atoms, 8×8×8 k-mesh, 18×18×18 k-mesh for the density of states): 11 s on 16 vCPUs (AMD EPYC)."]}}